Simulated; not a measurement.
{"formula": "CoSi64", "space_group": "R-3m", "property": "band gap", "method": {"name": "HSE06, without phonons or spin–orbit coupling", "program": "dft", "known_error": "In our tests HSE06 closed several narrow gaps, of up to 0.3 eV, and an optical one of 0.75 eV. A zero can also be false where the real crystal has a lower symmetry."}, "notes": ["The remaining notes are on the crystal's structure and ground state.", "r²SCAN puts the magnetic metals Cr, Fe and Co too low in energy beside many of their compounds, so one that has been made can seem unstable, most of all where that element is among its competing phases.", "r²SCAN can choose the wrong magnetic order, or give one to a crystal that really has none."], "caution": "Some of these results are doubtful; see the notes after them.", "structure": {"cell": {"a": 15.419, "c": 18.889}, "sites": [["Co", "3a", 0, 0, 0], ["Si", "6c", 0, 0, 0.1865], ["Si", "6c", 0, 0, 0.3117], ["Si", "18h", 0.0832, 0.9168, 0.3538], ["Si", "18h", 0.0831, 0.9169, 0.4788], ["Si", "18h", 0.0839, 0.9161, 0.8538], ["Si", "18h", 0.0857, 0.9143, 0.9786], ["Si", "18h", 0.1672, 0.8328, 0.0228], ["Si", "18h", 0.1666, 0.8334, 0.1474], ["Si", "36i", 0.0003, 0.2504, 0.8118], ["Si", "36i", 0.0002, 0.2501, 0.687]], "relaxed_in": "r²SCAN", "starting_structure": "a calculated one from the Open Quantum Materials Database"}, "values": {"band_gap_eV": 0.0}, "ground_state": {"method": "r²SCAN", "program": "dft", "energy_above_hull_meV_per_atom": 44, "band_gap_eV": 0.34, "magnetic_order": "ferromagnetic", "kind_of_order_is_decided_in_this_method": false}, "notes_on_the_results": {"notes": ["HSE06's gap comes out well under the semilocal one, so its electrons may have settled in another state.", "The valence and conduction bands overlap, by at least 0.24 eV.", "It isn't counted as a half-metal in HSE06: the majority spin has a gap of 0.96 eV, but the Fermi level lies at or beyond its upper edge.", "The remaining notes are on the crystal's structure and ground state.", "The magnetic order is undecided, since the lowest states are too close to rank with confidence. The spins lie 10.9 Å or more apart and hardly couple, so they would be paramagnetic at all but the lowest temperatures.", "The gap depends on the order: in r²SCAN and on the same k-points, another state, with opposed spins and no net moment, has a gap that is 0.06 eV wider."]}, "run_times": {"this_property": ["HSE06 single point with band energies (65 atoms, 4 k-points, bands at 5 k-points, spin-polarised): 2.7 min on 32 vCPUs (AMD EPYC).", "HSE06 single point (65 atoms, 4 k-points, spin-polarised): 42 s on 32 vCPUs (AMD EPYC).", "Together these used 1.8 vCPU-hours."]}}